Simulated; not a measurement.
{"formula": "CsNiAsO4", "space_group": "R-3", "property": "altermagnetism and spin splitting", "method": {"name": "r²SCAN+U (U = 2.4 eV on Ni)", "program": "dft", "known_error": "Its classing of a given order agreed with a second analysis for all 137 antiferromagnets in our tests, so it is as sure as the calculated order and structure."}, "notes": ["The remaining notes are on the crystal's structure and ground state.", "In our tests on oxides of divalent Mn or Ni, the gap in r²SCAN with a U was mostly too narrow, by up to 1.8 eV.", "r²SCAN+U can choose the wrong magnetic order, or give one to a crystal that really has none."], "values": {"is_altermagnet": false, "largest_spin_moment_within_a_sphere_μB": 1.72}, "structure": {"cell": {"a": 5.058, "c": 31.317}, "sites": [["Cs", "6c", 0, 0, 0.2105], ["Ni", "6c", 0, 0, 0.3343], ["As", "6c", 0, 0, 0.0545], ["O", "6c", 0, 0, 0.108], ["O", "18f", 0.0087, 0.3461, 0.6291]], "relaxed_in": "r²SCAN+U (U = 2.4 eV on Ni)", "starting_structure": "a calculated one from the Open Quantum Materials Database"}, "ground_state": {"method": "r²SCAN+U", "program": "dft", "energy_above_hull_meV_per_atom": 0, "magnetic_order": "antiferromagnetic"}, "notes_on_the_results": {"notes": ["In the calculated order, spins are opposed in 1/3 of the Ni–Ni pairs at 2.92 Å. The real crystal's pattern can be another.", "It isn't an altermagnet, since a translation takes one spin's atoms to the other's, which makes the two spins' bands the same at every k-point. None of the orders that were searched is one."]}}